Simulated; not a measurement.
{"formula": "Sn4GeTe5", "space_group": "I4", "property": "refractive index and optical absorption", "method": {"name": "r²SCAN with spin–orbit coupling, by independent particles, with the shift that would give HSE06's gap without the coupling, and without excitons, local fields or phonons", "program": "dft", "known_error": "In our tests it missed 15 measured gaps of compounds of Tl, Pb or Bi by 0.4 eV on average, mostly too low, and eight refractive indices were 4% too high."}, "notes": ["Each transition is smeared by 0.1 eV, which limits how well an onset is placed.", "The remaining notes are on the crystal's structure and ground state.", "The ground state's two gaps alone don't show whether spin–orbit coupling has inverted the bands.", "With spin–orbit coupling a gap in r²SCAN+rVV10 is usually too narrow, unless the bands are inverted, so it needn't be nearer the real one than the gap without."], "caution": "Some of these results are doubtful; see the notes after them.", "structure": {"cell": {"a": 9.896, "c": 6.312}, "sites": [["Sn", "8c", 0.0972, 0.3013, 0], ["Ge", "2a", 0, 0, 0.4776], ["Te", "2a", 0, 0, 0.0379], ["Te", "8c", 0.0982, 0.2906, 0.5213]], "relaxed_in": "r²SCAN+rVV10", "starting_structure": "a calculated one from the Alexandria database"}, "values": {"refractive_index_at_long_wavelengths": 6.88, "electronic_permittivity": 47.4, "refractive_index_at_589_nm": 3.56, "refractive_index_at_589_nm_by_polarisation": {"across c": 2.96, "along c": 4.92}, "birefringence_at_long_wavelengths": 1.125, "birefringence_at_589_nm": 1.957, "abbe_number": null, "onset_of_direct_absorption_at_1_per_μm_eV": 0.4, "onset_above_band_gap_eV": 0.03, "onset_of_direct_absorption_at_10_per_μm_eV": 0.81, "direct_absorption_at_589_nm_per_μm": 130, "efficiency_of_an_ideal_solar_cell_0.5_μm_thick_by_direct_absorption_percent": 7.9}, "ground_state": {"method": "r²SCAN+rVV10", "program": "dft", "energy_above_hull_meV_per_atom": 15, "magnetic_order": "none"}, "notes_on_the_results": {"notes": ["Every transition is moved up by 0.11 eV, which without the coupling would make the least direct gap 0.63 eV, as in HSE06. The coupling narrows r²SCAN's least direct gap by 0.26 eV, to 0.26 eV, which the shift makes 0.38 eV. It narrows r²SCAN's band gap by 0.23 eV, and the same change turns the 0.59 eV in HSE06 into 0.37 eV.", "Some polarisation reaches 1 per μm at 0.38 eV, and at 0.49 eV all of them do, a spread of 0.11 eV. By axis, it is first reached at 0.38 eV across c and 0.49 eV along c.", "Up to 7 eV, the mean ε₂, smoothed by 0.1 eV, has peaks of 72 at 1.7 eV and 5.3 at 6.1 eV.", "Light of 589 nm lies above the direct gap, so the index there is the real part of a complex one, which we haven't tested and which can change fast with the wavelength. The mean index doesn't rise from 656 nm to 486, where it is 5.29 and 2.70, so it has no Abbe number.", "Sunlight (AM1.5G) offers 67.4 mA/cm² above the band gap of 0.37 eV, of which a film 500 nm thick on a mirror, with no reflection at its front, absorbs 66.8. With only the radiative loss of a perfect absorber with that gap, a film's efficiency would be 7.9%.", "Without the coupling, by the same functional and shift, absorption would reach 1 per μm at 0.63 eV, which is 0.04 eV above its band gap of 0.59 eV; at 589 nm the absorption would be 128 per μm and the index 3.62; a film's efficiency would be 18.3%.", "The coupling could be strong enough here to have inverted the bands, which this crystal's symmetry wouldn't show. If it has, this isn't an ordinary insulator's spectrum.", "The onsets share the error of HSE06's gap. In our tests on 27 semiconductors to which it gave under 1 eV, HSE06 missed the measured gap by 0.2 eV on average.", "The remaining notes are on the crystal's structure and ground state.", "In r²SCAN+rVV10, a gap as narrow as this crystal's is often half the real one, or less."]}, "run_times": {"this_property": ["r²SCAN single point, 2 runs (10 atoms): 8 s (32 k-points) and 20 s (160 k-points) on 4 vCPUs (AMD EPYC).", "r²SCAN single point with band energies (10 atoms, 96 k-points, bands at 63 k-points): 12 s on 16 vCPUs (AMD EPYC).", "r²SCAN single point with band energies, 4 runs (10 atoms, 96 k-points): from 17 s (bands at 8 k-points) to 30 s (bands at 42 k-points) on 4 vCPUs (AMD EPYC), summing to 88 s.", "HSE06 single point with band energies (10 atoms, 45 k-points, bands at 8 k-points): 42 s on 16 vCPUs (AMD EPYC).", "r²SCAN+SOC single point with band energies (10 atoms, 45 k-points, with a search for the band edges over many further k-points): 38 s on 16 vCPUs (AMD EPYC).", "r²SCAN+SOC ground state and band symmetries (10 atoms, 4×4×4 k-mesh): 64 s on 16 vCPUs (AMD EPYC).", "r²SCAN+SOC single point with independent-particle optics (10 atoms, 81 k-points, 2,187-point k-mesh for the optics, 260 bands): 8.8 min on 16 vCPUs (AMD EPYC).", "r²SCAN single point with independent-particle optics (10 atoms, 81 k-points, 2,187-point k-mesh for the optics, 130 bands): 86 s on 16 vCPUs (AMD EPYC).", "r²SCAN single point with independent-particle optics (10 atoms, 108 k-points, 54-point k-mesh for the optics, 130 bands, k·p interpolation between the k-points): 82 s on 4 vCPUs (AMD EPYC).", "Together these used 3.6 vCPU-hours."]}}